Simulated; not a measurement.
{"formula": "KGdSe4", "space_group": "P4/nbm", "property": "magnetic ground state among collinear orders", "method": {"name": "r²SCAN+rVV10", "program": "dft", "known_error": "On compounds whose moments are Gd's in our tests, it told rightly whether a magnet has a net moment or is an antiferromagnet in 74 of 88, and gave a net moment to 14 of the 68 antiferromagnets. Its competing phases and elements may have used any of our builds. Put on one zero, their energies agreed within 0.13 meV per atom in nine of ten, but about one magnetic run in fifty ended in another state."}, "notes": ["The moments are spins alone, and a site's is that within a sphere whose radius is about 0.4 of its atom's shortest bond."], "caution": "Some of these results are doubtful; see the notes after them.", "values": {"magnetic_order": "antiferromagnetic", "kind_of_order_is_decided_in_this_method": true, "net_moment_μB_per_formula_unit": 0.0, "site_moments_μB": {"Gd": [7.02, -7.02]}, "list_of_orders": [{"order": "spins opposed in all of the Gd–Gd pairs at 4.43 Å, none at 6.27 Å and all at 8.18 Å", "energy_meV_per_magnetic_atom": -3.2}, {"order": "the ground state's order (spins opposed in all of the Gd–Gd pairs at 4.43 Å, none at 6.27 Å and none at 8.18 Å)", "energy_meV_per_magnetic_atom": -3.2}, {"order": "spins opposed in half of the Gd–Gd pairs at 4.43 Å, all at 6.27 Å and none at 8.18 Å", "energy_meV_per_magnetic_atom": -2.4}, {"order": "spins opposed in half of the Gd–Gd pairs at 4.43 Å, all at 6.27 Å and all at 8.18 Å", "energy_meV_per_magnetic_atom": -2.4}, {"order": "parallel spins", "energy_meV_per_magnetic_atom": 0}]}, "structure": {"origin_choice": 2, "cell": {"a": 6.265, "c": 8.181}, "sites": [["K", "2a", 0.25, 0.25, 0], ["Gd", "2b", 0.25, 0.25, 0.5], ["Se", "8m", 0.1147, 0.8853, 0.2876]], "relaxed_in": "r²SCAN+rVV10", "starting_structure": "a calculated one, made by putting other elements into a structure from the Materials Project or the Crystallography Open Database and relaxing it with the learned potential PET-OMat"}, "ground_state": {"method": "r²SCAN+rVV10", "program": "dft", "energy_above_hull_meV_per_atom": 0}, "notes_on_the_results": {"notes": ["By their coarse meshes of k-points, the list's energies can be several meV off.", "Spins are opposed in all of the Gd–Gd pairs at 4.43 Å and in none at 6.27 Å. The spins form alternating (100) layers, 3.1 Å apart.", "This is the lowest state found from eight collinear starts. The list's distances and energies, per Gd, are from rougher runs with fewer k-points, on the structure relaxed from parallel spins. With the full k-points, and relaxed only where that promised a gain, this state lies 3.1 meV per Gd below parallel spins. Relaxing this order promised next to no gain, so its structure is the one to which the parallel start relaxed. The list leaves out further states, from −2.1 up.", "At its size, the gap in r²SCAN+rVV10 is typically 20 to 40% too narrow, by our tests, and can be under half the real one."]}}